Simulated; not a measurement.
{"formula": "CaSnF6", "space_group": "R-3", "property": "point defect", "of": {"defect": "Ca on Sn's site"}, "method": {"name": "r²SCAN supercell at one k-point, searched from several starting structures in PBEsol, corrected for its size, and set against HSE06's band edges", "program": "VASP 6.6.1, with our DFT code for the band edges and the permittivity, and pydefect 0.10.1 for the correction"}, "notes": ["Charges from +4 to −2 were calculated, in a supercell of 48 atoms whose images lie 10.0 Å apart. There, at one mean-value k-point, away from Γ, VASP relaxed 25 defect structures with PBEsol, and then, with r²SCAN, the best at each charge that the defect held. A relaxation stops, often at its first step in the second functional, once it is predicted to gain under 4 meV more in the first or 8 meV in the second, and that gain is counted. One that runs out of steps may have up to 50 meV left. The size correction (after Kumagai and Oba) uses a static permittivity of 4.6 to 4.9 by axis.", "Only the nearest neighbours are listed, so longer bonds may be left out.", "The remaining notes are on the crystal's structure and ground state.", "The gap of a halide in r²SCAN is typically 25 to 35% too narrow, by our tests."], "caution": "Some of these results are doubtful; see the notes after them.", "structure": {"cell": {"a": 5.678, "c": 14.707}, "sites": [["Ca", "3a", 0, 0, 0], ["Sn", "3b", 0, 0, 0.5], ["F", "18f", 0.0237, 0.4214, 0.2442]], "relaxed_in": "r²SCAN", "starting_structure": "a calculated one from the Materials Project"}, "values": {"stable_charges": null, "transition_levels": null, "formation_energy_with_fermi_level_at_valence_band_top_eV": null, "formation_energy_with_fermi_level_in_mid_gap_eV": null}, "ground_state": {"method": "r²SCAN", "program": "our DFT code", "energy_above_hull_meV_per_atom": 0, "magnetic_order": "none"}, "notes_on_the_results": {"notes": ["The band edges are HSE06's, by our DFT code, 8.1 eV apart. Aligned by the mean electrostatic potential, HSE06's valence-band top lies 1.12 eV below r²SCAN's, and its conduction-band bottom 0.32 eV above r²SCAN's, whose gap is 6.71 eV with the supercell's settings. These values leave out spin–orbit coupling, which hardly changes the ground state's gap. Unless it is said below, a deep level stays put while those edges move, so its depth changes by that edge's shift.", "The defect's levels aren't settled, since at a charge of +4, +3 and +2 the whole cell rearranged. Started from the same rearrangement, the perfect supercell gains nothing that matters in PBEsol, so the rearrangement is the defect's own, and reaches too far for this cell.", "The study goes on without counting those runs of the defect, so none of the numbers below is settled. That leaves no calculated state at a charge of +4 and +3, though one there may be stable. It may lie far lower, so any formation energy below may be far too high, and any charge beyond those that were calculated is a guess. As the Fermi level rises through the gap, the defect's charge goes from +1 to −1, then −2. (+1/−1) isn't settled: it comes out 1.23 eV above the valence-band top and 6.92 eV below the conduction-band bottom, but would move towards the trapped hole's level by as much as that one is too deep, divided by its change of charge. The crossing (+1/−2) doesn't depend on that, and lies 2.54 eV above the valence-band top. (−1/−2) lies 5.15 eV above the valence-band top and 2.99 eV below the conduction-band bottom: its hole traps itself on a pair of F that were 3.16 Å apart. That comes from the closed shell's own orbital, counted from the band edge, which avoids the self-interaction that spreads such a carrier. This level moves with that edge, so HSE06's shift is no part of its depth.", "At a charge of −2, it has 6 F at 2.24 Å, where Sn had 6 F at 1.97 Å. At a charge of +1, with one unpaired electron and 92% of the atoms' spin on four F, it has 5 F at 2.13 to 2.39 Å, where Sn had 6 F at 1.97 Å (of which 1 F is now 3.19 Å away), and lies 0.4 Å off the site, and one F atom has moved 2.4 Å off its site, and two F have formed a bond of 1.57 Å. At a charge of −1 the defect has the trapped hole. It is shared by two F, which close from 3.16 to 2.03 Å and hold 50% and 48% of its orbital.", "Formation energy, not settled: 2.13 eV with the Fermi level in mid-gap (3.75 eV at the valence-band top and −4.94 eV at the conduction-band bottom), under the conditions of growth that favour the defect most, with chemical potentials, counted from the elements at 0 K, of −10.55 eV for Ca and −9.47 eV for Sn, in equilibrium with F₂ gas at 1000 K and 1 bar and solid CaF₂ from the Materials Project. Under the conditions that favour it least, it costs 4.64 eV more. Where the energy is below zero, the defect would form until it had moved the Fermi level.", "At a charge of −1 the defect can capture an electron from the conduction-band bottom, which frees 2.99 eV. Its luminescence isn't settled, since its levels aren't, so these numbers are only for information. The atoms then move, by 5.7 amu^½ Å in mass-weighted distance, and give 2.64 eV to phonons, so the emission peaks at 0.35 eV. Of that relaxation, 0.62 eV is the correction for the cell's size, mostly for the ions' polarisation beyond it. The motion and its forces are only those within the cell. By the forces that set off that motion, the phonons' mean energy is 50 meV, and so the Huang–Rhys factor is 53. That makes the band 0.85 eV wide at half its height in the cold, and 0.99 eV at 300 K. The two states' parabolas cross 0.01 eV up, which is the classical barrier to capture without light. Any error in HSE06's gap passes into these energies.", "At a charge of +4, +3 and +2 at least one starting structure didn't settle, or rearranged the whole cell, and is left out.", "These further numbers aren't settled. States at a charge of +4 and +2 aren't counted, since the whole cell rearranged. If they are counted, then by r²SCAN's own states, at +4, +2, +1, 0, −1 and −2, without the trapped one, (+4/+2) lies 0.79 eV above the valence-band top, and (+2/+1) lies 1.08 eV above the valence-band top."], "on_the_method": {"known_error": "This sort of defect wasn't checked systematically, but donors' levels deeper than 0.1 eV were 0.4 eV from measured ones on average, and anion vacancies' 0.6 eV; formation energies were 0.5 eV off for Schottky and Frenkel pairs, nearly all in halides, and a like calculation of neutral oxygen vacancies was 0.8 eV off."}}, "run_times": {"this_property": ["Our DFT code, r²SCAN single point (8 atoms, 4×4×4 k-mesh): 5 s on 4 vCPUs (AMD EPYC).", "Our DFT code, HSE06 single point (8 atoms, 50 k-points): 15 s on 16 vCPUs (AMD EPYC).", "Our DFT code, r²SCAN single point with band energies (8 atoms, 5×5×5 k-mesh, bands at 4 k-points): 6 s on 4 vCPUs (AMD EPYC).", "Our DFT code, r²SCAN DFPT Γ-point phonons, permittivity and Born charges with their ground state (8 atoms, 4×4×4 k-mesh, further k-points of its own for the field's response): 10 s on 16 vCPUs (AMD EPYC).", "pydefect, finite-size charge corrections, 32 runs: 2 to 3 s each on 4 vCPUs (AMD EPYC), summing to 76 s.", "Its runs, timed or not, include those on the perfect crystal, and any on an element, but not those behind its hull of competing phases."]}}